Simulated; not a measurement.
{"film": "amorphous InGaZnO₄ of low density (4.75 g/cm³)", "defect": "one added H", "method": "Plane-wave PAW DFT in VASP 6.6.1, with the potentials In_d, Ga_d_GW, Zn, O and H, at 450 eV, in a periodic amorphous cell of about 72 metal atoms, made self-consistent at the one k-point (¼, ¼, ¼). Each run begins with a rough one in PBEsol, which in a charged cell gives a BRMIX warning, as it starts from neutral atoms. Every run is a single point at a structure that r²SCAN relaxed in our DFT code, in a cell that a learned potential had quenched. A defect's structure is a minimum from a search about one site. It needn't be the lowest there, nor its charge the stable one. The cell has one defect for about 100 O, and a uniform background cancels any charge. Its O are matched to the perfect film's by the least movement, which also names any vacant site, and a distance from the defect is from the nearest of that site and its H. The O K edge is the absorption of X-rays by one O's 1s electron, in the dipole approximation, as the mean of three polarisations. The cell is made self-consistent, without spin, with a whole 1s electron or half of one taken from that O and from the cell, in the meta-GGA r²SCAN or LAK. With that density held, the empty levels are found at four special k-points. A line's energy is its level, plus the cost in total energy of the whole hole in the same functional, plus one constant for each method, which puts crystalline ZnO's highest peak at 537.6 eV, the median of seven published spectra, which span 1.1 eV. Lines are Gaussians, 1 eV wide at half height, and there are no vibrations or excitations of a second electron. Everything is for 528 to 548 eV. The edge is where the cross-section first reaches 0.25 Mb, the mean energy is weighted by it, and a peak is a maximum that stands out by 3% of the highest. An initial-state shift is the depth of r²SCAN's 1s level with no hole, less the mean in the perfect cell. For that, the levels of the half of the atoms that lie furthest from the defect are aligned with the perfect cell's. The O is the hydroxyl's, or at a vacancy the one within 4 Å whose level the vacancy changes most, up or down. It's compared with the O at the same site of the perfect film. A film's spectrum would be the mean over all its O. The initial-state shifts aren't corrected for the charged defect's periodic images or background. In, Ga and Zn count as bonded to O within 2.65, 2.35 and 2.5 Å, and to H within 2.45, 2.2 and 2.25, and H to O within 1.3.", "film's_making": "The film is modelled by 8 cubic, periodic and stoichiometric cells of 168 atoms, with no surface and no hydrogen of their own. A learned potential cooled each from a melt, at 10 K/ps from 1,900 to 700 K, in a swollen box that it then released, which left it less dense, with wider voids. r²SCAN relaxed the cells to zero pressure, though a cube keeps a shear stress of about 1 GPa, and aged them: it put a vacancy (neutral, and +2) or a proton at each O, or a hydride beside each metal atom, relaxed, undid that and relaxed again, and kept any form that was over 0.04 eV lower with no O–O or metal–metal bond. A wider search can still find lower ones. A sputtered or ALD film isn't made so, and its structure may differ.", "known_errors": "At three sites in r²SCAN with a whole hole, a 3×3×3 mesh in place of the four k-points changed the cross-section by 1% on average, and moved the edge and peaks by at most 0.1 eV, though a faint peak can come or go. No larger cell was tried, and no second code has repeated a spectrum.", "lab_check": "Six measured peaks of crystalline β-Ga₂O₃, In₂O₃ and Mg(OH)₂ were compared with our nearest ones. On the scale that we had fixed beforehand, from the highest peaks of ZnO and MgO, r²SCAN's with a whole hole were 1.0 eV off on average, or 30% of the peaks' spacing, which misses our bar of 15%. That matched different peaks of MgO, so after seeing the spectra we set the scale here on ZnO alone. On it the miss is 0.5 eV (15%) with a whole hole in either functional, which is no fresh test. Half a hole does as well on the oxides, but gives no separate first peak in the hydroxide. The heights weren't checked, and we found no measured spectrum of a film like these or of a defect.", "series": "O K edges: added H atoms in amorphous InGaZnO₄ of low density (4.75 g/cm³)", "cell": {"name": "cell 6, site 152", "atoms_with_no_defect": "In24 Ga24 Zn24 O96", "side_Å": 13.84, "film's_density_g/cm³": 4.75}, "charge": "+1", "hydrogen_is": "a hydroxyl", "atoms_within_4_Å_of_the_defect_or_described_below,_by_their_numbers_in_this_cell,_xyz_in_Å": "H 168: 0.00 0.00 0.00; O 158: 0.08 0.59 0.77; O 105: -0.46 -1.81 -0.41; Ga 33: -1.16 0.25 2.17; Ga 43: -0.06 -2.38 1.22; In 13: -0.27 2.74 0.70; O 152: -0.66 -1.40 2.76; O 89: -2.86 0.06 1.54; Ga 31: -1.60 -2.20 -1.81; O 149: 3.09 1.32 -0.58; O 112: 1.10 3.13 -0.85; O 156: -1.07 1.99 2.66; O 101: -2.23 2.78 0.03; O 99: -0.71 -1.39 -3.28; O 139: 2.48 -0.97 -2.61; O 137: 1.59 -2.94 1.87; O 145: -3.25 -1.45 -1.64; Ga 25: -3.46 1.69 0.87", "about_this_form": ["The film doesn't go back once this defect is undone, so its changes include a lasting rearrangement."], "O": "atom 158", "is": "a hydroxyl's O", "neighbours_(and_how_many_O_each_metal_has)": "Ga at 1.89 Å (4 O), In at 2.17 Å (5 O); H at 0.977 Å", "from_the_defect_Å": 0.98, "in_the_perfect_film": "Ga at 1.84 Å (4 O), Ga at 1.96 Å (4 O), In at 2.08 Å (4 O)", "moved_from_there_Å": 0.5, "initial-state_shift_in_r²SCAN_eV": 0.54, "of_which_the_change_from_the_perfect_film_eV": -0.11, "absorption_in_the_perfect_film": {"cross-section_in_Mb_at_every_0.5_eV_from_528_eV": {"r²SCAN, whole hole": "0.00 0.00 0.00 0.00 0.00 0.00 0.01 0.05 0.20 0.50 0.89 1.11 0.94 0.75 0.72 0.83 0.91 0.93 0.96 0.84 0.68 0.56 0.55 0.57 0.51 0.45 0.41 0.39 0.38 0.38 0.37 0.34 0.32 0.33 0.35 0.37 0.39 0.40 0.41 0.42 0.41", "r²SCAN, half a hole": "0.00 0.00 0.00 0.00 0.00 0.00 0.02 0.08 0.20 0.37 0.60 0.84 0.92 0.86 0.80 0.95 1.03 0.99 1.02 1.11 0.98 0.81 0.82 0.79 0.68 0.60 0.55 0.49 0.47 0.48 0.46 0.41 0.38 0.39 0.41 0.44 0.45 0.46 0.47 0.45 0.41", "LAK, whole hole": "0.00 0.00 0.00 0.00 0.00 0.00 0.02 0.08 0.27 0.61 0.95 1.03 0.83 0.73 0.77 0.83 0.87 0.88 0.84 0.75 0.66 0.56 0.54 0.54 0.48 0.44 0.41 0.40 0.38 0.36 0.34 0.32 0.31 0.32 0.34 0.37 0.39 0.40 0.41 0.41 0.38"}, "peaks_in_eV_(and_Mb)": {"r²SCAN, whole hole": "533.5 (1.11), 536.8 (0.97), 539.4 (0.58)", "r²SCAN, half a hole": "534.0 (0.92), 535.9 (1.03), 537.5 (1.11), 546.9 (0.47)", "LAK, whole hole": "533.3 (1.05), 536.4 (0.88)"}, "edge_eV": {"r²SCAN, whole hole": 532.11, "r²SCAN, half a hole": 532.17, "LAK, whole hole": 531.97}, "mean_energy_eV": {"r²SCAN, whole hole": 538.55, "r²SCAN, half a hole": 538.91, "LAK, whole hole": 538.48}}, "absorption_with_the_defect": {"cross-section_in_Mb_at_every_0.5_eV_from_528_eV": {"r²SCAN, whole hole": "0.00 0.00 0.00 0.00 0.00 0.00 0.00 0.00 0.01 0.06 0.17 0.29 0.40 0.55 0.66 0.86 1.10 1.20 1.21 1.09 1.01 1.03 1.06 0.99 0.80 0.63 0.53 0.49 0.47 0.46 0.45 0.45 0.43 0.40 0.39 0.41 0.41 0.42 0.41 0.39 0.37", "r²SCAN, half a hole": "0.00 0.00 0.00 0.00 0.00 0.00 0.00 0.01 0.03 0.09 0.16 0.22 0.33 0.40 0.45 0.52 0.62 0.82 0.95 0.96 1.01 1.04 1.05 1.19 1.21 1.06 0.94 0.84 0.77 0.70 0.64 0.62 0.57 0.50 0.48 0.47 0.50 0.52 0.49 0.46 0.46", "LAK, whole hole": "0.00 0.00 0.00 0.00 0.00 0.00 0.00 0.00 0.01 0.06 0.17 0.29 0.42 0.61 0.80 1.04 1.15 1.07 0.97 0.91 0.93 1.00 1.06 0.97 0.76 0.60 0.54 0.51 0.48 0.46 0.46 0.45 0.41 0.38 0.37 0.39 0.39 0.41 0.40 0.37 0.36"}, "peaks_in_eV_(and_Mb)": {"r²SCAN, whole hole": "536.8 (1.22), 539.0 (1.06), 546.6 (0.42)", "r²SCAN, half a hole": "539.8 (1.23), 546.4 (0.52)", "LAK, whole hole": "535.9 (1.15), 539.0 (1.06), 546.6 (0.41)"}, "edge_eV": {"r²SCAN, whole hole": 533.33, "r²SCAN, half a hole": 533.63, "LAK, whole hole": 533.31}, "mean_energy_eV": {"r²SCAN, whole hole": 539.51, "r²SCAN, half a hole": 540.32, "LAK, whole hole": 539.45}}, "change_from_the_perfect_film_eV": {"edge": {"r²SCAN, whole hole": 1.22, "r²SCAN, half a hole": 1.46, "LAK, whole hole": 1.35}, "mean energy": {"r²SCAN, whole hole": 0.97, "r²SCAN, half a hole": 1.41, "LAK, whole hole": 0.97}}, "run_times": ["r²SCAN ground state, with core levels and field gradients, in VASP, 2 runs (168 to 169 atoms): 1,084 to 1,453 s each on 16 vCPUs (AMD EPYC, Intel Xeon).", "r²SCAN single point with a core hole, and its absorption at that density, in VASP, 2 runs (168 to 169 atoms): 2,976 to 3,324 s each on 16 vCPUs (Intel Xeon).", "r²SCAN single point with half a core hole, and its absorption at that density, in VASP, 2 runs (168 to 169 atoms): 2,546 to 2,875 s each on 16 vCPUs (AMD EPYC).", "LAK single point with a core hole, and its absorption at that density, in VASP, 2 runs (168 to 169 atoms): 2,964 to 3,108 s each on 16 vCPUs (AMD EPYC).", "LAK ground state, with core levels and field gradients, in VASP, 2 runs (168 to 169 atoms): 886 to 980 s each on 16 vCPUs (AMD EPYC, Intel Xeon)."]}